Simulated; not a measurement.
{"material": "amorphous SiO₂/largely crystalline HfO₂ with an oxide layer of 75% Nb and 25% Al", "family": "dipole layers between amorphous silica and largely crystalline hafnia", "design": {"dopant": "Nb", "codopant": "Al", "share": 25}, "added_cations_1e14_per_cm2": {"Al": 1.81, "Nb": 5.44}, "method": "Learned potentials made this structure. NEP89 quenched the two films, and PET-MAD relaxed them, and then, with every mass set to 25 u, melted the middle of the stack at 5000 K, held it at 3200 K for 4.5 ps, cooled it to 1400 K in 9 ps and then to 100 K, and relaxed it. r²SCAN at 500 eV (PAW, Γ point, dipole correction) then relaxed it for up to 12 steps, towards 0.12 eV/Å. Atoms tagged 0 stayed where the potentials put them, and those tagged 2 moved as one body. The undoped stacks' and crystalline oxides' values were calculated beforehand in the DFT code, with the same PAW files. A threshold shift is the vacuum step of a blank, which is the same stack with a layer of HfO₂, less this stack's.", "check_against_measurements": "This method missed its check: for six elements, differences between mean shifts were 0.32 V off, where 0.25 was allowed and predicting no change gives 0.44. That supports a large change's direction, and not its size. The other quantities are unchecked. Measured with Al alone, in other stacks: +40 mV for each 10¹⁴/cm² (Suarez-Segovia et al., IEEE Electron Device Letters), and +0.12 V for 0.56 nm of its oxide (Zheng et al., IEEE Transactions on Electron Devices, 2022). No measured shift was compared for Nb.", "limits": "There is no silicon channel, gate metal or fixed charge, and the layer was put at the interface by hand. The potentials have no explicit long-range electrostatics. PET-MAD's energies favour large dipoles more than r²SCAN's do, so it probably exaggerates differences between layers. The slab's free faces can set its gap. The melt's height is fixed by an assumed volume for each oxide, which the added thickness mostly repeats.", "note": "This is one small glass. Its step scatters from glass to glass by 0.6 to 1.2 V, depending on the layer, so only the mean of many is a prediction. A state's shares are as the DFT code divides it among the atoms, and another division would give other shares.", "zero_of_the_shifts": "The blank only adds HfO₂ to HfO₂, which should shift nothing, yet its vacuum step lies 0.26 ± 0.05 V from that of the stack with no layer, for an unknown cause. So the zero of these shifts is unsure by about that much, and those from the blank were mostly more negative than the measured ones. This layer's mean shift is negative from the blank and positive from the stack with no layer, so the calculation doesn't show which way it moves a threshold.", "threshold_shift_of_all_cells_V": {"mean": -0.023, "standard_error": 0.067, "cells": 127, "mean_from_the_stack_with_no_layer": 0.238}, "r2SCAN": {"vacuum_step_hafnia_less_silica_eV": -1.187, "slab_gap_eV": 3.111, "highest_filled_state_shares": {"O": 0.95, "Si": 0.0, "Hf": 0.05, "Nb": 0.0, "Al": 0.0}, "lowest_empty_state_shares": {"O": 0.3, "Si": 0.0, "Hf": 0.02, "Nb": 0.68, "Al": 0.01}, "threshold_shift_V": -0.493, "largest_force_left_eV_per_angstrom": 0.055, "dopants": {"Al": {"effective_coordination_number": 4.35, "oxygen_bond_angstrom": 1.799, "share_of_its_oxygens_on_Si": 0.11, "share_of_its_oxygens_on_Hf": 0.67}, "Nb": {"effective_coordination_number": 4.37, "oxygen_bond_angstrom": 1.893, "share_of_its_oxygens_on_Si": 0.27, "share_of_its_oxygens_on_Hf": 0.45}}, "Si_O_Si_bridges": 43, "oxygens_on_one_Si": 10, "O_O_bonds": 0}, "structure_from_the_learned_potentials": {"cell_angstrom": [10.5, 10.5, 30.0], "elements": "O O Si O O Si O Si Si O O O Si O O O O O O O O O O Si O O O O O Si Si O Si Si O O O O Si O O O O Si Si O Si Si Si O O Si Si O Si O O O Si O O O Si O Si O O Si O O O Si O O Hf O O O Hf O Hf O O O O O O Hf O O Hf O O O O O Hf O Hf O Hf O Hf O Hf Hf O Hf Hf Hf O Hf O O Hf O O Hf O Hf O Hf O O O O O O O O Hf Hf O Hf O O O O Hf O Hf O O O O O O Nb O O Al O O O O O Nb O O O O Nb O O Nb Al O Nb Nb O", "tags": "10111001000001111011110001100110010111100010001010000010110100100001101012122121121112211211112112221122221222212121212211221221111211122221121211111111111111111111111111", "positions_angstrom": [[6.656, 7.32, 11.626], [4.267, 9.809, 9.08], [2.052, 1.19, 12.171], [0.824, 5.682, 16.024], [1.213, 5.564, 18.706], [1.011, 0.326, 7.033], [6.202, 9.382, 7.16], [7.445, 0.234, 12.638], [4.406, 6.244, 7.502], [1.91, 1.123, 5.932], [3.037, 5.492, 7.893], [6.726, 3.792, 5.472], [10.164, 8.204, 6.92], [1.112, 6.43, 10.242], [7.786, 1.784, 18.608], [2.126, 10.172, 12.787], [8.883, 3.434, 11.734], [7.624, 4.59, 7.89], [2.442, 8.889, 10.626], [6.378, 8.167, 14.221], [2.935, 2.207, 13.117], [2.58, 0.98, 10.617], [8.337, 10.475, 8.151], [10.288, 6.881, 9.462], [7.386, 8.302, 9.199], [1.848, 3.951, 9.624], [7.867, 9.52, 11.618], [5.408, 3.419, 7.754], [9.9, 5.67, 8.456], [2.864, 8.816, 12.208], [5.633, 7.692, 12.847], [10.489, 1.35, 7.739], [3.357, 1.663, 6.458], [1.683, 5.032, 10.804], [8.288, 2.269, 6.819], [0.719, 4.469, 11.963], [3.098, 5.321, 11.518], [0.687, 9.922, 15.506], [7.786, 8.115, 10.768], [9.252, 4.658, 5.968], [2.946, 2.609, 7.74], [0.332, 9.541, 6.307], [4.5, 8.78, 12.332], [2.288, 4.052, 8.068], [7.985, 3.82, 6.5], [8.599, 2.178, 9.454], [7.812, 2.719, 10.753], [4.647, 9.438, 7.539], [2.766, 10.152, 9.641], [0.233, 6.815, 6.286], [1.908, 10.267, 8.257], [6.268, 4.406, 8.744], [8.918, 1.454, 8.057], [4.84, 5.424, 6.136], [1.208, 6.592, 17.36], [10.433, 8.205, 8.535], [2.389, 7.428, 12.944], [6.643, 3.742, 10.19], [7.622, 9.087, 7.814], [9.174, 7.251, 10.628], [4.16, 0.255, 6.686], [5.475, 5.844, 8.71], [10.286, 3.284, 12.524], [4.175, 7.852, 7.292], [10.364, 5.351, 6.924], [8.543, 8.26, 6.761], [1.026, 4.237, 7.067], [3.248, 6.021, 12.972], [4.807, 6.334, 13.167], [4.233, 2.712, 5.542], [7.225, 1.514, 11.658], [5.255, 3.833, 6.158], [6.105, 0.212, 13.576], [6.708, 0.739, 24.467], [6.814, 2.42, 20.352], [6.711, 4.239, 24.477], [1.457, 0.737, 24.468], [8.33, 9.176, 19.32], [2.752, 9.48, 24.099], [4.562, 0.89, 16.551], [6.683, 5.888, 19.889], [9.478, 2.487, 22.708], [3.524, 9.778, 14.904], [10.05, 3.595, 14.123], [5.483, 0.75, 20.848], [9.15, 7.739, 24.52], [6.756, 5.986, 22.516], [4.143, 3.972, 18.976], [5.547, 4.218, 20.734], [6.753, 9.489, 22.51], [2.134, 6.055, 20.468], [2.787, 0.631, 20.492], [2.902, 8.008, 20.029], [5.989, 7.649, 20.793], [6.757, 2.496, 22.514], [0.41, 4.388, 20.902], [9.707, 4.546, 19.312], [1.505, 5.983, 22.516], [2.755, 2.483, 24.101], [6.709, 7.74, 24.469], [6.706, 9.552, 20.419], [7.998, 4.096, 20.186], [8.004, 9.486, 24.094], [4.225, 9.482, 22.708], [0.091, 0.737, 22.994], [8.005, 2.485, 24.098], [2.785, 2.427, 18.74], [8.005, 5.986, 24.101], [2.754, 5.981, 24.103], [0.09, 7.736, 22.995], [3.898, 7.733, 24.526], [4.118, 0.767, 18.991], [3.903, 4.232, 24.528], [10.409, 2.522, 19.222], [5.339, 7.734, 22.998], [10.414, 7.454, 17.694], [4.227, 5.984, 22.715], [9.423, 0.676, 19.35], [1.456, 7.733, 24.471], [0.094, 4.236, 22.998], [2.862, 4.158, 20.593], [1.582, 9.492, 20.411], [9.149, 0.734, 24.519], [9.476, 9.487, 22.702], [5.817, 5.798, 15.589], [3.897, 0.728, 24.521], [1.507, 2.493, 22.514], [6.078, 4.61, 18.129], [2.663, 7.272, 17.209], [5.34, 2.33, 18.902], [4.28, 7.82, 18.339], [5.344, 4.236, 23.002], [5.198, 9.541, 19.019], [1.572, 2.475, 20.384], [2.78, 10.029, 17.866], [4.23, 2.486, 22.714], [1.503, 9.484, 22.512], [9.153, 4.234, 24.522], [5.339, 0.734, 22.996], [8.683, 6.406, 19.5], [6.914, 7.393, 16.128], [1.46, 4.236, 24.476], [2.162, 1.911, 15.713], [9.477, 5.986, 22.712], [8.444, 6.032, 15.49], [0.229, 9.629, 18.984], [0.306, 0.737, 20.934], [9.715, 4.768, 15.646], [8.044, 0.767, 20.815], [0.36, 7.678, 20.742], [9.692, 7.976, 19.226], [3.899, 3.911, 16.734], [2.789, 4.934, 14.115], [8.71, 0.277, 13.735], [8.55, 8.649, 15.98], [6.279, 7.088, 18.116], [5.467, 10.246, 15.38], [7.437, 3.217, 16.01], [7.171, 0.409, 16.033], [0.541, 1.845, 12.258], [5.343, 8.695, 16.498], [9.294, 10.205, 15.47], [9.471, 0.978, 16.873], [4.048, 6.006, 19.291], [2.409, 0.074, 16.099], [7.868, 1.792, 16.899], [9.517, 4.104, 17.324], [3.28, 3.21, 14.757], [5.802, 4.154, 16.305], [5.07, 3.124, 14.627]]}, "structure_after_r2SCAN": {"cell_angstrom": [10.5, 10.5, 30.0], "elements": "O O Si O O Si O Si Si O O O Si O O O O O O O O O O Si O O O O O Si Si O Si Si O O O O Si O O O O Si Si O Si Si Si O O Si Si O Si O O O Si O O O Si O Si O O Si O O O Si O O Hf O O O Hf O Hf O O O O O O Hf O O Hf O O O O O Hf O Hf O Hf O Hf O Hf Hf O Hf Hf Hf O Hf O O Hf O O Hf O Hf O Hf O O O O O O O O Hf Hf O Hf O O O O Hf O Hf O O O O O O Nb O O Al O O O O O Nb O O O O Nb O O Nb Al O Nb Nb O", "tags": "10111001000001111011110001100110010111100010001010000010110100100001101012122121121112211211112112221122221222212121212211221221111211122221121211111111111111111111111111", "positions_angstrom": [[6.683, 7.298, 11.544], [4.267, 9.809, 9.08], [2.064, 1.172, 12.039], [0.984, 5.536, 15.702], [1.407, 5.423, 18.348], [1.011, 0.326, 7.033], [6.202, 9.382, 7.16], [7.544, 0.234, 12.524], [4.406, 6.244, 7.502], [1.91, 1.123, 5.932], [3.037, 5.492, 7.893], [6.726, 3.792, 5.472], [10.164, 8.204, 6.92], [1.129, 6.434, 10.21], [8.029, 1.734, 18.266], [2.133, 10.173, 12.707], [8.93, 3.508, 11.651], [7.624, 4.59, 7.89], [2.407, 8.86, 10.578], [6.448, 8.194, 14.051], [2.942, 2.215, 12.922], [2.629, 0.965, 10.524], [8.337, 10.475, 8.151], [10.288, 6.881, 9.462], [7.386, 8.302, 9.199], [1.843, 3.935, 9.612], [7.929, 9.526, 11.506], [5.408, 3.419, 7.754], [9.9, 5.67, 8.456], [2.871, 8.801, 12.15], [5.644, 7.699, 12.722], [10.489, 1.35, 7.739], [3.357, 1.663, 6.458], [1.718, 5.045, 10.764], [8.288, 2.269, 6.819], [0.78, 4.474, 11.94], [3.152, 5.354, 11.419], [0.858, 9.734, 15.267], [7.821, 8.1, 10.734], [9.252, 4.658, 5.968], [2.946, 2.609, 7.74], [0.332, 9.541, 6.307], [4.511, 8.768, 12.187], [2.288, 4.052, 8.068], [7.985, 3.82, 6.5], [8.599, 2.178, 9.454], [7.831, 2.766, 10.73], [4.647, 9.438, 7.539], [2.768, 10.12, 9.614], [0.233, 6.815, 6.286], [1.908, 10.267, 8.257], [6.268, 4.406, 8.744], [8.918, 1.454, 8.057], [4.84, 5.424, 6.136], [1.398, 6.456, 17.017], [10.433, 8.205, 8.535], [2.414, 7.411, 12.895], [6.641, 3.762, 10.19], [7.622, 9.087, 7.814], [9.197, 7.231, 10.632], [4.16, 0.255, 6.686], [5.475, 5.844, 8.71], [10.348, 3.239, 12.378], [4.175, 7.852, 7.292], [10.364, 5.351, 6.924], [8.543, 8.26, 6.761], [1.026, 4.237, 7.067], [3.294, 6.012, 12.894], [4.842, 6.352, 13.088], [4.233, 2.712, 5.542], [7.291, 1.552, 11.628], [5.255, 3.833, 6.158], [6.191, 0.173, 13.418], [6.943, 0.596, 24.083], [7.033, 2.297, 19.982], [6.946, 4.095, 24.093], [1.692, 0.594, 24.083], [8.526, 9.036, 18.937], [2.987, 9.336, 23.714], [4.699, 0.728, 16.349], [6.923, 5.754, 19.579], [9.713, 2.344, 22.324], [3.689, 9.618, 14.676], [10.162, 3.383, 13.99], [5.706, 0.625, 20.471], [9.384, 7.596, 24.135], [6.991, 5.842, 22.131], [4.361, 3.832, 18.64], [5.765, 4.08, 20.369], [6.988, 9.345, 22.126], [2.352, 5.905, 20.102], [2.999, 0.5, 20.16], [3.12, 7.863, 19.713], [6.193, 7.511, 20.438], [6.992, 2.352, 22.129], [0.65, 4.251, 20.536], [9.908, 4.415, 18.995], [1.74, 5.84, 22.131], [2.99, 2.339, 23.717], [6.944, 7.597, 24.084], [6.924, 9.412, 20.046], [8.225, 3.975, 19.898], [8.239, 9.342, 23.71], [4.46, 9.338, 22.324], [0.326, 0.593, 22.61], [8.24, 2.342, 23.714], [3.01, 2.279, 18.393], [8.24, 5.842, 23.716], [2.988, 5.837, 23.719], [0.325, 7.592, 22.61], [4.133, 7.59, 24.141], [4.348, 0.63, 18.67], [4.138, 4.088, 24.143], [10.639, 2.404, 18.854], [5.574, 7.59, 22.613], [10.604, 7.32, 17.338], [4.462, 5.84, 22.33], [9.635, 0.56, 18.983], [1.691, 7.589, 24.086], [0.328, 4.093, 22.614], [3.084, 4.009, 20.246], [1.796, 9.367, 20.005], [9.384, 0.59, 24.134], [9.711, 9.344, 22.318], [6.02, 5.672, 15.281], [4.132, 0.584, 24.137], [1.742, 2.349, 22.13], [6.315, 4.469, 17.785], [2.845, 7.143, 16.86], [5.568, 2.193, 18.528], [4.453, 7.683, 18.03], [5.579, 4.092, 22.617], [5.408, 9.398, 18.687], [1.797, 2.335, 20.013], [2.941, 9.842, 17.634], [4.464, 2.342, 22.33], [1.738, 9.34, 22.127], [9.387, 4.091, 24.137], [5.573, 0.59, 22.611], [8.898, 6.282, 19.161], [7.086, 7.263, 15.885], [1.695, 4.092, 24.092], [2.337, 1.748, 15.493], [9.712, 5.842, 22.327], [8.592, 5.946, 15.128], [0.412, 9.503, 18.6], [0.52, 0.596, 20.545], [9.843, 4.678, 15.374], [8.253, 0.625, 20.435], [0.569, 7.558, 20.357], [9.897, 7.852, 18.865], [4.078, 3.814, 16.46], [2.894, 4.874, 13.99], [8.85, 0.248, 13.555], [8.728, 8.509, 15.727], [6.492, 6.939, 17.825], [5.631, 10.093, 15.187], [7.598, 3.062, 15.631], [7.34, 0.237, 15.835], [0.549, 1.807, 12.017], [5.464, 8.517, 16.266], [9.484, 10.054, 15.219], [9.676, 0.864, 16.567], [4.222, 5.853, 18.918], [2.564, -0.092, 15.863], [8.072, 1.68, 16.564], [9.594, 4.005, 17.03], [3.391, 3.13, 14.568], [5.99, 4.023, 15.972], [5.168, 3.003, 14.338]]}, "run_times": ["melt and quench of 2 cells with the learned potential PET-MAD, 64 runs (170 atoms): 2,141 to 6,332 s each on 4 vCPUs (AMD EPYC, Intel Xeon).", "r²SCAN relaxation, 128 runs (170 atoms): 119 to 1,205 s each on 16 vCPUs (AMD EPYC, Intel Xeon).", "HSE06 single point, 4 runs (170 atoms): 407 to 812 s each on 16 vCPUs (AMD EPYC)."]}